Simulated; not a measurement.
{"formula": "Bi(SO4)F", "space_group": "C2/m", "property": "relaxed structure and formation energy", "method": {"name": "r²SCAN", "program": "dft", "known_error": "On oxides and halides in our tests, it missed measured formation enthalpies by 0.07 eV per atom and volumes by 1% on average. Its competing phases and elements may have used any of our builds. Put on one zero, their energies agreed within 0.13 meV per atom in nine of ten, but about one magnetic run in fifty ended in another state."}, "notes": ["A learned potential took the relaxation's first steps, and DFT finished it. No distortion of lower symmetry was looked for, except any that an order of spins or orbitals brings, so the crystal may be unstable against one.", "The values with spin–orbit coupling rest on a further run, with no atom moved. All the others leave it out. In our tests on four compounds of Pb, formation energies lay 0.12 eV per atom below measured enthalpies on average without the coupling, and 0.03 below with it.", "The hull is built from a list of measured and predicted phases of these elements, in the same method. Most of those were relaxed by a learned potential and then loosely by DFT, which in a few left the potential's cell as it was.", "Without spin–orbit coupling, which lowers free atoms of Tl, Pb, Bi and Po, the cohesive energy is too high.", "A label such as O1 counts that element's sites, in the structure's order.", "With spin–orbit coupling a gap in r²SCAN is usually too narrow, so it needn't be nearer the real one than the gap without."], "caution": "Some of these results are doubtful; see the notes after them.", "structure": {"cell": {"a": 9.209, "b": 7.071, "c": 6.586, "beta": 106.52}, "sites": [["Bi", "4i", 0.2072, 0, 0.1424], ["S", "4i", 0.3479, 0, 0.7253], ["O", "4i", 0.2408, 0, 0.5124], ["O", "4i", 0.4957, 0, 0.2784], ["O", "8j", 0.1849, 0.3339, 0.1517], ["F", "4i", 0.0233, 0, 0.8226]], "relaxed_in": "r²SCAN", "before_relaxation": {"source": "a calculated one from the Alexandria database", "space_group": "C2/m", "cell": {"a": 9.288, "b": 7.136, "c": 6.624, "beta": 106.25}, "sites": [["Bi", "4i", 0.208, 0, 0.1381], ["S", "4i", 0.3477, 0, 0.7254], ["O", "4i", 0.2432, 0, 0.5121], ["O", "4i", 0.4958, 0, 0.2751], ["O", "8j", 0.1873, 0.3347, 0.151], ["F", "4i", 0.0232, 0, 0.8218]]}}, "values": {"formation_energy_eV_per_atom": -1.674, "energy_above_hull_meV_per_atom": 12, "cohesive_energy_eV_per_atom": 4.17, "band_gap_eV": 4.74, "gap_is_direct": false, "least_direct_gap_eV": 4.8, "density_g_per_cm3": 5.24, "volume_Å3_per_atom": 14.68, "magnetic_order": "none", "formation_energy_with_spin_orbit_eV_per_atom": -1.588, "band_gap_with_spin_orbit_eV": 3.84, "least_direct_gap_with_spin_orbit_eV": 3.9, "dimensions_of_bonding": 3, "is_polar": false, "nearest_neighbours_Å": {"S–O": 1.45, "Bi–F": 2.2}, "neighbours": {"Bi": "2 F at 2.20 and 2.30 Å and 6 O (3 at 2.37, 1 at 2.55 and 2 at 2.69 Å)", "S": "4 O (1 at 1.45, 1 at 1.47 and 2 at 1.51 Å)", "O1": "1 S at 1.47 Å and 1 Bi at 2.37 Å (S–O–Bi 147°)", "O2": "1 S at 1.45 Å and 1 Bi at 2.55 Å (S–O–Bi 159°)", "O3": "1 S at 1.51 Å and 2 Bi at 2.37 and 2.69 Å", "F": "2 Bi at 2.20 and 2.30 Å (113° apart)"}, "shortest_distances_of_other_pairs_Å": {"Bi–Bi": 3.74}, "lowest_mixture_of_other_formulas": [{"formula": "Bi2(SO4)3", "space_group": "C2/c", "share_of_atoms": 0.809, "formation_energy_eV_per_atom": -1.469, "structure_is_from": "the Materials Project"}, {"formula": "BiF3", "space_group": "Pnma", "share_of_atoms": 0.191, "formation_energy_eV_per_atom": -2.612, "structure_is_from": "the Materials Project"}], "energy_above_that_mixture_meV_per_atom": 12}, "notes_on_the_results": {"notes": ["Through its 6 O and 2 F, Bi shares edges with 3 Bi and 1 S, and corners with 4 S. Through its 4 O, S shares an edge with 1 Bi, and corners with 4 Bi.", "The formation energy is relative to rhombohedral Bi, orthorhombic S₈, O₂ molecules and F₂ molecules.", "Another structure of this formula, one built by analogy with a form of YSO₄F, in space group Pnma, lies 9 meV per atom below the crystal. That structure has a formation energy of −1.683 eV per atom and 14.4 Å³ per atom, and is listed with 28 atoms in its primitive cell. On its own mesh of k-points, that structure's gap is 4.9 eV in r²SCAN.", "The relaxed crystal is itself among the listed phases, one from Alexandria.", "No moments survive from a start with parallel spins.", "The band gap is indirect, from a point near k = (0.18, 0.48, 0.22) to a point near k = (0.02, 0.42, −0.5). At their nearest, the two edges' k-points lie 0.27 Å⁻¹ apart. The least direct gap lies at a point near k = (0.03, 0.44, −0.49). Here k is in the reciprocal axes of the conventional cell.", "Without spin–orbit coupling, a wide gap in r²SCAN of an oxide of Bi is typically within about 10% of the measured edge of absorption."]}, "run_times": {"relaxation_and_ground_state": ["The learned potential PET-MAD, first guess at the structure, which DFT may not use (14 atoms): 13 s on 4 vCPUs (AMD EPYC).", "r²SCAN single point, 3 runs (14 atoms): from 7 s (32 k-points) to 19 s (48 k-points, spin-polarised) on 4 vCPUs (AMD EPYC), summing to 41 s.", "r²SCAN relaxation (14 atoms, 48 k-points, 6 steps): 10 s on 16 vCPUs (AMD EPYC).", "r²SCAN single point with band energies (14 atoms, 48 k-points, bands at 108 k-points): 8 s on 16 vCPUs (AMD EPYC).", "r²SCAN single point with band energies, 2 runs (14 atoms, 48 k-points): 15 s (bands at 30 k-points) and 18 s (bands at 38 k-points) on 4 vCPUs (AMD EPYC).", "r²SCAN+SOC single point with band energies, 2 runs (14 atoms, 32 k-points): 8 s (bands at 14 k-points) and 13 s (with a search for the band edges over many further k-points) on 16 vCPUs (AMD EPYC).", "Together these used 16 vCPU-minutes."]}}